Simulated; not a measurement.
{"formula": "Y2IrGa8", "space_group": "P4/mmm", "property": "relaxed structure and formation energy", "method": {"name": "r²SCAN", "program": "dft", "known_error": "On alloys and other crystals with few anions or none in our tests, it missed measured formation enthalpies by 0.05 eV per atom and volumes by 1.5% on average. Its competing phases and elements may have used any of our builds. Put on one zero, their energies agreed within 0.13 meV per atom in nine of ten, but about one magnetic run in fifty ended in another state."}, "notes": ["A learned potential took the relaxation's first steps, and DFT finished it. No distortion of lower symmetry was looked for, except any that an order of spins or orbitals brings, so the crystal may be unstable against one.", "The values with spin–orbit coupling rest on a further run, with no atom moved. All the others leave it out.", "The hull is built from a list of measured and predicted phases of these elements, in the same method. Most of those were relaxed by a learned potential and then loosely by DFT, which in a few left the potential's cell as it was.", "In our tests the cohesive energies of 22 transition metals missed by 0.4 eV per atom on average, and a compound carries its elements' errors in proportion.", "The states at the Fermi level are averaged over about 0.1 eV.", "A label such as Ga1 counts that element's sites, in the structure's order.", "The formation energy is relative to hcp Y (ferromagnetic in r²SCAN, unlike the real metal; the moments lower that metal by about 40 meV per Y atom), fcc Ir and α-Ga.", "Our list of phases has no other structure of this formula, so none was compared."], "structure": {"cell": {"a": 4.289, "c": 11.06}, "sites": [["Y", "2g", 0, 0, 0.3083], ["Ir", "1a", 0, 0, 0], ["Ga", "2e", 0, 0.5, 0.5], ["Ga", "2h", 0.5, 0.5, 0.3032], ["Ga", "4i", 0, 0.5, 0.1221]], "relaxed_in": "r²SCAN", "before_relaxation": {"source": "a calculated one from the Open Quantum Materials Database", "space_group": "P4/mmm", "cell": {"a": 4.322, "c": 11.189}, "sites": [["Y", "2g", 0, 0, 0.307], ["Ir", "1a", 0, 0, 0], ["Ga", "2e", 0, 0.5, 0.5], ["Ga", "2h", 0.5, 0.5, 0.3068], ["Ga", "4i", 0, 0.5, 0.1221]]}}, "values": {"formation_energy_eV_per_atom": -0.577, "energy_above_hull_meV_per_atom": 34, "cohesive_energy_eV_per_atom": 4.04, "band_gap_eV": 0.0, "states_at_fermi_level_per_eV_per_atom": 0.34, "unenhanced_sommerfeld_coefficient_mJ_per_K2_per_mol_of_atoms": 0.8, "density_g_per_cm3": 7.57, "volume_Å3_per_atom": 18.5, "magnetic_order": "none", "formation_energy_with_spin_orbit_eV_per_atom": -0.575, "band_gap_with_spin_orbit_eV": 0.0, "states_at_fermi_level_with_spin_orbit_per_eV_per_atom": 0.35, "dimensions_of_bonding": 3, "is_polar": false, "nearest_neighbours_Å": {"Ir–Ga": 2.53, "Ga–Ga": 2.7, "Y–Ga": 2.97}, "neighbours": {"Y": "12 Ga (4 at 2.97, 4 at 3.02 and 4 at 3.03 Å)", "Ir": "8 Ga at 2.53 Å [cube]", "Ga1": "4 Y at 3.02 Å and 8 Ga (4 at 3.03 and 4 at 3.06 Å) [cuboctahedron]", "Ga2": "8 Ga (4 at 2.93 and 4 at 3.06 Å) and 4 Y at 3.03 Å [cuboctahedron]", "Ga3": "2 Ir at 2.53 Å, 7 Ga (1 at 2.70, 2 at 2.93 and 4 at 3.03 Å) and 2 Y at 2.97 Å"}, "shortest_distances_of_other_pairs_Å": {"Y–Ir": 3.41}, "lowest_mixture_of_other_formulas": [{"formula": "Y4Ir3Ga16", "space_group": "P4/mmm", "share_of_atoms": 0.697, "formation_energy_eV_per_atom": -0.671, "structure_is_by_analogy": true}, {"formula": "YGa6", "space_group": "P4/nbm", "share_of_atoms": 0.17, "formation_energy_eV_per_atom": -0.345, "structure_is_from": "the Materials Project"}, {"formula": "Y3Ga8", "space_group": "C2/m", "share_of_atoms": 0.133, "formation_energy_eV_per_atom": -0.64, "structure_is_by_analogy": true}], "energy_above_that_mixture_meV_per_atom": 34}, "notes_on_the_results": {"notes": ["The relaxed crystal is itself among the listed phases, one from OQMD.", "No moments survive from a start with parallel spins."]}, "run_times": {"relaxation_and_ground_state": ["The learned potential PET-MAD, first guess at the structure, which DFT may not use (11 atoms): 10 s on 4 vCPUs (AMD EPYC).", "r²SCAN single point, 4 runs (11 atoms): from 11 s (192 k-points, light settings) to 19 s (432 k-points) on 4 vCPUs (AMD EPYC), summing to 60 s.", "r²SCAN relaxation (11 atoms, 196 k-points, 4 steps): 6 s on 16 vCPUs (AMD EPYC).", "r²SCAN single point with band energies (11 atoms, 256 k-points, bands at 121 k-points): 10 s on 16 vCPUs (AMD EPYC).", "r²SCAN single point with density of states (11 atoms, 147 k-points, 1,176-point k-mesh for the density of states): 9 s on 16 vCPUs (AMD EPYC).", "r²SCAN+SOC single point with density of states (11 atoms, 147 k-points, 1,176-point k-mesh for the density of states): 29 s on 16 vCPUs (AMD EPYC).", "Together these used 19 vCPU-minutes."]}}